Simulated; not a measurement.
{"formula": "HfTa14Nb", "space_group": "Cmmm", "property": "relaxed structure and formation energy", "method": {"name": "r²SCAN", "program": "dft", "known_error": "On alloys and other crystals with few anions or none in our tests, it missed measured formation enthalpies by 0.05 eV per atom and volumes by 1.5% on average. Its competing phases and elements may have used any of our builds. Put on one zero, their energies agreed within 0.13 meV per atom in nine of ten, but about one magnetic run in fifty ended in another state."}, "notes": ["A learned potential took the relaxation's first steps, and DFT finished it. No distortion of lower symmetry was looked for, except any that an order of spins or orbitals brings, so the crystal may be unstable against one.", "The values with spin–orbit coupling rest on a further run, with no atom moved. All the others leave it out.", "The hull is built from a list of measured and predicted phases of these elements, in the same method. Most of those were relaxed by a learned potential and then loosely by DFT, which in a few left the potential's cell as it was.", "In our tests the cohesive energies of 22 transition metals missed by 0.4 eV per atom on average, and a compound carries its elements' errors in proportion.", "The states at the Fermi level are averaged over about 0.1 eV.", "A label such as Ta1 counts that element's sites, in the structure's order.", "The formation energy is relative to hcp Hf, bcc Ta and bcc Nb.", "Our list of phases has no other structure of this formula, so none was compared."], "structure": {"cell": {"a": 6.637, "b": 9.391, "c": 9.365}, "sites": [["Hf", "2a", 0, 0, 0], ["Ta", "2c", 0.5, 0, 0.5], ["Ta", "2d", 0, 0, 0.5], ["Ta", "4e", 0.25, 0.25, 0], ["Ta", "4f", 0.25, 0.25, 0.5], ["Ta", "8n", 0, 0.2458, 0.2507], ["Ta", "8o", 0.257, 0, 0.2542], ["Nb", "2b", 0.5, 0, 0]], "relaxed_in": "r²SCAN", "before_relaxation": {"source": "a calculated one from the Alexandria database", "space_group": "Cmmm", "cell": {"a": 6.672, "b": 9.434, "c": 9.414}, "sites": [["Hf", "2a", 0, 0, 0], ["Ta", "2c", 0.5, 0, 0.5], ["Ta", "2d", 0, 0, 0.5], ["Ta", "4e", 0.25, 0.25, 0], ["Ta", "4f", 0.25, 0.25, 0.5], ["Ta", "8n", 0, 0.2457, 0.2502], ["Ta", "8o", 0.2576, 0, 0.2541], ["Nb", "2b", 0.5, 0, 0]]}}, "values": {"formation_energy_eV_per_atom": 0.031, "energy_above_hull_meV_per_atom": 39, "cohesive_energy_eV_per_atom": 7.73, "band_gap_eV": 0.0, "states_at_fermi_level_per_eV_per_atom": 1.3, "unenhanced_sommerfeld_coefficient_mJ_per_K2_per_mol_of_atoms": 3.06, "density_g_per_cm3": 15.96, "volume_Å3_per_atom": 18.24, "magnetic_order": "none", "formation_energy_with_spin_orbit_eV_per_atom": 0.03, "band_gap_with_spin_orbit_eV": 0.0, "states_at_fermi_level_with_spin_orbit_per_eV_per_atom": 1.33, "dimensions_of_bonding": 3, "is_polar": false, "nearest_neighbours_Å": {"Ta–Ta": 2.81, "Hf–Ta": 2.87, "Ta–Nb": 2.87}, "neighbours": {"Hf": "12 Ta (4 at 2.87, 4 at 2.93 and 4 at 3.29 Å) and 2 Nb at 3.32 Å", "Ta1, Ta2 and Ta4": "14 Ta (8 at 2.81 to 2.87 and 6 at 3.28 to 3.34 Å)", "Ta3": "2 Hf at 2.87 Å, 2 Nb at 2.87 Å and 10 Ta (4 at 2.88, 2 at 3.32 and 4 at 3.34 Å)", "Ta5": "12 Ta (8 at 2.86 to 2.88 and 4 at 3.28 to 3.34 Å), 1 Hf at 3.29 Å and 1 Nb at 3.35 Å", "Ta6": "12 Ta at 2.81 to 3.41 Å, 1 Nb at 2.88 Å and 1 Hf at 2.93 Å", "Nb": "12 Ta (4 at 2.87, 4 at 2.88 and 4 at 3.35 Å) and 2 Hf at 3.32 Å"}, "lowest_mixture_of_other_formulas": [{"formula": "Ta", "space_group": "P-42_1m", "share_of_atoms": 0.833, "formation_energy_eV_per_atom": -0.01, "lies_below_the_elements_reference": true, "structure_is_from": "the Materials Project"}, {"formula": "Ta2Nb3", "space_group": "C2/m", "share_of_atoms": 0.104, "formation_energy_eV_per_atom": -0.005, "structure_is_by_analogy": true}, {"formula": "Hf", "share_of_atoms": 0.062}], "energy_above_that_mixture_meV_per_atom": 39}, "notes_on_the_results": {"notes": ["The relaxed crystal is itself among the listed phases, one from Alexandria.", "No lower state came from starting with parallel or opposed spins."]}, "run_times": {"relaxation_and_ground_state": ["The learned potential PET-MAD, first guess at the structure, which DFT may not use (16 atoms): 11 s on 4 vCPUs (AMD EPYC).", "r²SCAN single point, 2 runs (16 atoms): 27 s (108 k-points, light settings) and 41 s (32 k-points, spin-polarised) on 4 vCPUs (Intel Xeon).", "r²SCAN single point, 19 runs (16 atoms): from 8 s (108 k-points, spin-polarised, light settings) to 66 s (768 k-points) on 16 vCPUs, summing to 6.3 min.", "r²SCAN relaxation (16 atoms, 144 k-points, 5 steps): 27 s on 16 vCPUs (Intel Xeon).", "r²SCAN single point with band energies (16 atoms, 144 k-points, bands at 140 k-points): 18 s on 16 vCPUs (AMD EPYC).", "r²SCAN single point with density of states (16 atoms, 75 k-points, 600-point k-mesh for the density of states): 21 s on 16 vCPUs (Intel Xeon).", "r²SCAN+SOC single point with density of states (16 atoms, 75 k-points, 600-point k-mesh for the density of states): 57 s on 16 vCPUs (Intel Xeon).", "Together these used 2.3 vCPU-hours."]}}